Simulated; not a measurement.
{"formula": "Na2HgO2", "space_group": "I4/mmm", "property": "dielectric response", "method": {"name": "r²SCAN perturbation theory, at 0 K", "program": "dft", "known_error": "In our tests against measurements, in r²SCAN, electronic permittivities of main-group and closed-shell compounds were typically 4% too high (65 crystals), and static ones under 20 were 4% off (85, mostly measured at room temperature)."}, "notes": ["The indices and the reflectance, at normal incidence, hold well below the gap and above the vibrations, and the polarisability is by Clausius and Mossotti's relation. A single permittivity is a mean over directions, and the single index and the reflectance follow from the mean electronic permittivity. The principal indices are listed lowest first, and the birefringence is their spread.", "Tensors have x along a and y in the plane of a and b, and a Born tensor is that of the atom at its site's listed position, with a row for each direction of the field.", "The listed frequencies are harmonic, at Γ and transverse, with each degenerate set given once. Stability away from Γ wasn't calculated.", "The values leave out spin–orbit coupling.", "The remaining notes are on the crystal's structure and ground state.", "The gap in r²SCAN is typically 20 to 30% too narrow, by our tests."], "caution": "The crystal's structure or ground state is in some doubt; see the notes after the results.", "structure": {"cell": {"a": 3.388, "c": 13.296}, "sites": [["Na", "4e", 0, 0, 0.3229], ["Hg", "2a", 0, 0, 0], ["O", "4e", 0, 0, 0.1487]], "relaxed_in": "r²SCAN", "starting_structure": "a measured one from the Crystallography Open Database"}, "values": {"static_permittivity": 6.33, "electronic_permittivity": 3.45, "ionic_permittivity": 2.88, "refractive_index": 1.86, "principal_refractive_indices": [1.794, 1.794, 1.979], "birefringence": 0.185, "reflectance_below_the_gap": 0.09, "electronic_polarisability_Å3_per_formula_unit": 8.19, "static_permittivity_tensor": [[5.84, 0, 0], [0, 5.84, 0], [0, 0, 7.33]], "electronic_permittivity_tensor": [[3.22, 0, 0], [0, 3.22, 0], [0, 0, 3.92]], "born_charges_e": [{"site": "Na", "mean": 1.12, "tensor": [[1.03, 0, 0], [0, 1.03, 0], [0, 0, 1.31]]}, {"site": "Hg", "mean": 0.86, "tensor": [[0.24, 0, 0], [0, 0.24, 0], [0, 0, 2.1]]}, {"site": "O", "mean": -1.55, "tensor": [[-1.15, 0, 0], [0, -1.15, 0], [0, 0, -2.36]]}], "infrared_active_frequencies_cm-1": [119, 214, 264, 615], "permittivity_that_each_adds": [0.21, 0.73, 1.54, 0.4], "other_optical_frequencies_cm-1": [111, 238, 238, 632], "highest_polar_longitudinal_frequency_cm-1": 709}, "ground_state": {"method": "r²SCAN", "program": "dft", "energy_above_hull_meV_per_atom": 0, "magnetic_order": "none"}, "notes_on_the_results": {"notes": ["Of the 2.88 that the ions add to the mean permittivity, 1.54 comes from the vibration at 264 cm⁻¹ (kinetic energy 76% O and 23% Na), 0.73 from that at 214 cm⁻¹ (83% Na and 15% Hg) and 0.40 from that at 615 cm⁻¹ (87% O and 13% Hg). The lowest vibration that adds 0.1 or more is at 119 cm⁻¹ (61% Na, 27% Hg and 13% O), and adds 0.21. The polar vibrations' mean frequency, weighted by what each adds and taken over inverse squares, is 232 cm⁻¹.", "The lowest optical vibration's kinetic energy is 55% O and 45% Na, and the highest one's 100% O.", "The structure's symmetry forbids piezoelectricity.", "The remaining notes are on the crystal's structure and ground state.", "Learned potentials relaxed some other structures of this formula and put them higher, and DFT didn't calculate them, so one may still be lower."]}, "run_times": {"this_property": ["r²SCAN DFPT Γ-point phonons, permittivity and Born charges with their ground state (5 atoms, 243 k-points, further k-points of its own for the field's response): 24 s on 4 vCPUs (AMD EPYC)."]}}